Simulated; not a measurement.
{"formula": "Rb8O3F2", "space_group": "C2/m", "property": "effective masses", "method": {"name": "r²SCAN+rVV10 without spin–orbit coupling or phonons, as the bare bands' conductivity masses, averaged over each edge's carriers at 300 K", "program": "The DFT code and BoltzTraP2 26.3.1"}, "notes": ["A carrier's mass is the harmonic mean over directions.", "The distance to the next band is the least at one k-point, among the states within 0.1 eV of the edge.", "A density-of-states mass gives the effective density of states at 300 K, and can lie under the conductivity mass where a band isn't parabolic.", "Values are capped at 50 mₑ. A heavier mass is only rough, and the interpolation's noise can make it far too light.", "Coordinates of k are in the reciprocal axes of the conventional cell."], "caution": "Some of these results are doubtful; see the notes after them.", "values": {"electron_mass_mₑ": 0.45, "electron_masses_by_direction_mₑ": {"along b": 0.43, "at 24° from [10−1]": 0.45, "at 15° from [101]": 0.46}, "electron_density_of_states_mass_mₑ": 0.44, "effective_density_of_conduction_states_at_300_K_per_cm3": 7.2e+18, "conduction_bottom_at": "Γ", "distance_to_the_next_conduction_band_eV": 1.87, "hole_mass_mₑ": 34, "hole_masses_by_direction_mₑ": {"at 2° from c": 15, "along b": "over 50", "at 2° from the normal to the bc plane": "over 50"}, "hole_density_of_states_mass_mₑ": 22, "effective_density_of_valence_states_at_300_K_per_cm3": 2.6e+21, "valence_top_at": "zone-boundary point k = (0.5, 0.5, 0)", "distance_to_the_next_valence_band_eV": 0.0}, "structure": {"cell": {"a": 13.914, "b": 8.065, "c": 6.883, "beta": 109.58}, "sites": [["Rb", "4i", 0.1076, 0, 0.4177], ["Rb", "4i", 0.3888, 0, 0.5849], ["Rb", "8j", 0.1197, 0.2219, 0.8976], ["O", "2a", 0, 0, 0], ["O", "4h", 0, 0.2609, 0.5], ["F", "4i", 0.2739, 0, 0.8589]], "relaxed_in": "r²SCAN+rVV10", "starting_structure": "a calculated one from the Alexandria database"}, "ground_state": {"method": "r²SCAN+rVV10", "program": "dft", "energy_above_hull_meV_per_atom": 70, "magnetic_order": "none"}, "notes_on_the_results": {"notes": ["Holes, whose edge lies at the zone-boundary point k = (0.5, 0.5, 0): 14.9 mₑ at 2° from c, 59 along b and 280 at 2° from the normal to the bc plane, with a harmonic mean of 34.2. Their density-of-states mass, with all bands and valleys, is 21.9 mₑ. At the edge's own wavevector, the next band lies 0.06 eV lower. Among the states within 0.1 eV of the edge, that vertical distance falls to zero.", "The gap of these bands, 0.96 eV, is well under HSE06's with spin–orbit coupling, 1.91, so their edges may be other states than the real ones, or have other shapes.", "The remaining notes are on the crystal's structure and ground state.", "At its size, the gap in r²SCAN+rVV10 is typically 20 to 40% too narrow, by our tests, and can be under half the real one."], "on_the_method": {"known_error": "We have no test on bands as narrow as its holes', whose masses depend strongly on the functional, and whose real carriers often hop as small polarons."}}, "run_times": {"this_property": ["r²SCAN+rVV10 single point with band energies, 6 runs (13 atoms, 72 k-points): from 9 s (bands at 46 k-points) to 20 s (bands at 320 k-points) on 16 vCPUs (Intel Xeon), summing to 84 s.", "BoltzTraP2, band interpolation and Boltzmann transport (13 atoms, 10 bands, 386 irreducible k-points): 16 s on 4 vCPUs (AMD EPYC).", "Together these used 23 vCPU-minutes."]}}